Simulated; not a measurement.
{"material": "amorphous As₄₆Se₅₄", "nominal_atomic_percent": {"As": 46.0, "Se": 54.0}, "how_its_cells_were_made": "A learned potential (a NEP) cooled 6 melts of about 100 atoms (starting temperature 1200 K) at 0.7 K/ps, under 0.3 GPa, and another, PET-MAD, annealed them. VASP, in r²SCAN+rVV10 without spin, then relaxed each glass's atoms and volume at 0 K. The melts were cooled under a load, which was chosen to bring six trial glasses near their measured densities. So fast a quench leaves more disorder than a real glass has, and the composition may really crystallise or unmix.", "cell": "Number 2 of 6. One cell's values scatter about the glass's.", "atoms_in_the_cell": {"As": 46, "Se": 54}, "structure": {"method": "A learned potential's quench, last relaxed in r²SCAN+rVV10 by our DFT code.", "cubic_cell_side_angstrom": 14.18, "positions_angstrom": {"As": [[3.62, 11.02, 14.12], [14.13, 9.14, 8.5], [7.01, 12.31, 9.84], [0.09, 1.57, 14.09], [13.25, 14.17, 10.86], [4.28, 8.87, 7.35], [1.18, 11.89, 2.52], [0.67, 13.86, 4.04], [11.18, 6.52, 12.26], [11.8, 1.84, 11.76], [8.18, 2.43, 6.89], [9.05, 10.98, 9.18], [6.21, 10.82, 11.66], [9.61, 11.46, 5.02], [10.56, 2.07, 1.1], [5.03, 0.11, 6.84], [3.26, 11.62, 4.96], [6.63, 2.77, 12.18], [2.16, 8.13, 1.57], [4.53, 4.4, 3.45], [10.74, 8.44, 0.95], [6.67, 8.89, 4.86], [6.97, 2.79, 4.66], [2.05, 2.78, 7.13], [8.54, 3.6, 2.81], [3.83, 3.55, 13.77], [11.98, 6.18, 5.87], [5.52, 9.69, 0.93], [11.67, 11.7, 1.91], [1.51, 2.83, 3.22], [9.06, 7.48, 8.09], [7.3, 0.38, 1.74], [11.58, 2.51, 8.39], [1.85, 4.03, 12.29], [6.95, 6.42, 5.46], [7.99, 5.86, 13.93], [13.0, 4.51, 3.22], [13.4, 10.98, 5.71], [4.22, 2.1, 9.73], [3.54, 6.51, 0.31], [1.24, 5.01, 6.34], [11.41, 9.62, 5.03], [8.51, 13.4, 11.55], [13.24, 3.99, 5.66], [3.07, 8.92, 10.54], [12.21, 6.08, 8.97]], "Se": [[13.7, 12.7, 0.99], [9.98, 4.65, 13.28], [4.1, 10.56, 9.04], [12.89, 5.22, 11.13], [6.62, 1.96, 9.95], [7.47, 0.15, 7.3], [4.77, 1.41, 13.03], [4.04, 9.09, 2.71], [2.19, 1.62, 1.22], [6.56, 0.49, 4.01], [1.65, 9.69, 13.99], [9.61, 0.41, 2.54], [8.47, 11.13, 2.95], [10.05, 1.74, 10.1], [11.01, 10.57, 14.04], [10.4, 1.71, 6.37], [12.57, 7.2, 14.09], [4.36, 3.32, 7.65], [10.4, 12.04, 10.88], [3.87, 14.01, 8.95], [1.13, 0.9, 11.94], [8.49, 8.78, 10.06], [5.32, 7.9, 13.57], [3.62, 2.26, 4.22], [9.87, 5.5, 9.22], [12.69, 13.16, 4.87], [8.17, 8.78, 2.99], [13.25, 0.71, 8.58], [0.76, 9.58, 10.73], [10.99, 0.39, 13.54], [3.01, 12.93, 1.26], [2.23, 5.11, 2.95], [13.23, 11.35, 8.09], [2.43, 9.54, 5.89], [5.16, 4.68, 11.98], [3.08, 7.29, 8.73], [13.76, 7.61, 5.37], [4.58, 5.99, 5.27], [2.07, 6.46, 12.59], [10.93, 5.63, 3.66], [7.55, 11.99, 13.29], [0.92, 4.28, 8.62], [4.02, 11.97, 11.98], [1.93, 13.31, 6.03], [11.94, 8.45, 9.33], [6.99, 2.68, 1.2], [8.18, 10.06, 6.4], [5.31, 11.96, 6.21], [12.54, 2.15, 2.53], [12.64, 9.71, 2.93], [6.83, 6.56, 7.86], [0.07, 3.97, 13.91], [8.81, 8.09, 13.6], [7.62, 5.78, 2.27]]}}, "density": {"method": "The volume that VASP's r²SCAN+rVV10 gave after the learned potential's quench.", "known_error": "It was about 4% under the measured density in 32 chalcogenide glasses and films.", "g_per_cm3": 4.49}, "thermal_conductivity": {"method": "Calculated by the harmonic theory of Allen and Feldman, in r²SCAN+rVV10 without spin, by our plane-wave PAW DFT code. That relaxed the cell's atoms again at its volume, to 0.003 eV/Å, and found its force constants by perturbation theory, at 300 eV and Γ. They were interpolated to 4×4×4 wavevectors, with the long-ranged forces of the Born charges. A mode's diffusivity sums its couplings to the others by the heat flux, and we gave that sum's delta function a Gaussian's standard deviation of 0.39 meV, which is four spacings of the lower half of the modes. The modes have Bose–Einstein statistics, and the structure is frozen at every temperature. Anharmonicity, the long free paths of sound waves, any electrons' heat and a film's interfaces are left out.", "known_error": "It usually reads low, and it failed its check on changes. For about 35 chalcogenide glasses and films at room temperature, it gave a median of about 0.75 of the measured value, and 0.6 to 1.15 for eight in ten. Most bulk selenides read about 0.7, as did Ge₂Sb₂Te₅, the best-measured film, while one laboratory's films and two Te-rich glasses mostly read high. It followed the changes among bulk Ge–Ga–Se glasses, but among like tellurides it did worse than assuming none. Other temperatures are unchecked, and many such glasses soften or crystallise below 600 K.", "at_300_k_w_per_m_k": 0.153, "along_x_y_and_z_at_300_k_w_per_m_k": [0.162, 0.129, 0.168], "by_temperature_w_per_m_k": {"100 K": 0.136, "150 K": 0.145, "200 K": 0.15, "250 K": 0.152, "300 K": 0.153, "400 K": 0.155, "500 K": 0.155, "600 K": 0.156}}, "dielectric_response": {"method": "Perturbation theory in r²SCAN+rVV10 by our DFT code, on one shifted k-point, with the ions' part from the harmonic modes at Γ. One soft mode can dominate that part in a cell.", "known_error": "These weren't checked against measurements, and defect levels in a quenched cell's gap can inflate them. In 99 chalcogenide cells the electronic constant was a median 6% above that of a method in VASP, and the static one 9%. In this cell, the program warned that the k-points may be too few for this response.", "electronic_dielectric_constant": 9.28, "static_dielectric_constant": 13.2, "mean_born_charges_e": {"As": 1.48, "Se": -1.26}}, "run_times": ["r²SCAN+rVV10 relaxation, perturbation theory with a field and Allen–Feldman sums in our DFT code (100 atoms): 943 s on 16 vCPUs (AMD EPYC)."]}